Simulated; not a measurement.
{"material": "amorphous Sc₂O₃ on Ga₂AsP", "family": "amorphous insulators on silicon, germanium and other cubic channels", "design": {"channel": "Ga2AsP", "host": "Sc", "guest": null, "share": 0.3, "nitrogen": 0}, "what": "one periodic stack of amorphous Sc₂O₃ and Ga₂AsP(001), with two interfaces", "formula": "Ga48Sc52As20O90P20", "method": "A stack is periodic, with two abrupt interfaces on Ga₂AsP(001), and has no native oxide, interlayer, hydrogen or fixed charge. Both of the channel's faces end in Ga. The insulator has just enough extra anions to take the electrons of the faces' cut bonds. The channel is an unstrained, ordered cell of eight atoms, and not a random alloy. The insulator was melted and quenched between the faces by the learned potential PET-MAD, with every mass set to 25 u, under restraints that keep the channel whole, its back bonds free of anions, the anions apart and the film unpolarised. Then r²SCAN relaxed it for up to about eight steps at one k-point, with the channel's inner planes held, and lined up the two sides by the potentials at their atoms. The insulator's edges are medians over 6 cells of the glass alone, which PET-MAD quenched and r²SCAN relaxed. They are from PBE0 with 1/ε∞ of exact exchange, in one snapshot of PET-MAD's zero-point and 300 K vibrations. The channel's edges are HSE06's at r²SCAN's lattice, with the valence edge raised as spin–orbit coupling raises r²SCAN's. The code is our DFT code, but for the channel's lattice and spin–orbit shift and the glass's ε∞, which are VASP's.", "check_against_measurements": {"summary": "This method failed its check, against internal photoemission from one group on 12 channels and photoemission from seven groups on silicon. Between channels, a change in the insulator's conduction edge over the channel's valence edge was 0.68 eV off (root mean square), where 0.5 was allowed and predicting no change gives 0.70. A change of insulator was 0.69 eV off for electrons, against 0.64, and 0.87 for holes, against 0.92. Without silica, both were about twice as far off as predicting no change. Against internal photoemission, the conduction edges of insulators other than silica lay 0.5 eV too low on silicon, on average, and 0.5 eV too high on germanium. Barriers for holes were 0.7 eV too high on average, and Al₂O₃'s and HfO₂'s on silicon 0.9 to 2.3 eV too high. Nine of the alloy channels weren't compared, SiGe among them. The channel's gap, which the barrier for electrons subtracts, is unchecked, as are the density, the permittivity and the bonds.", "properties": {}}, "caveats": ["The potential feels no long-range field, and it sets where the ions near the interface end up, and so the interface's dipole. Melting eight pairs again in r²SCAN moved their mean barriers by up to 0.7 eV, and the standard errors leave that out.", "A stack has a gap if r²SCAN gives it over 0.3 eV at its one k-point. The others are averaged in, and the mean is unsound if they are the majority.", "By our own rule, a cell is partly crystallised if its cations' strongest Bragg peak is over half a perfect crystal's. Glassy ones have 0.15 to 0.4 of it, and some lie between.", "The hybrid's gaps of these glasses can miss those of real films by about 2 eV either way. Silica's is 9.9 eV against a measured 8.9 (Afanas'ev and Stesmans, 2000)."], "this_stack": {"electron_barrier_ev": 1.52, "hole_barrier_ev": 2.442, "r2scan_gap_at_one_k_point_ev": 1.977}, "mean_of_all_stacks": {"electron_barrier_ev": 1.44, "hole_barrier_ev": 2.522, "percent_with_a_gap": 100.0}, "partly_crystallised": false, "strongest_bragg_peak_of_the_cations": 0.221, "mean_atom_of_the_channel_faces": {"bonds_to_insulator_anions": 2.0, "bonds_to_insulator_cations": 0.125, "bonds_along_the_face": 0.0, "share_with_under_four_bonds": 0.0}, "largest_force_left_ev_angstrom": 0.093, "quench_ps": 13.8, "structure_from_learned_potential": {"lattice_angstrom": [[11.115, 0.0, 0.0], [0.0, 11.115, 0.0], [0.0, 0.0, 31.491]], "sites_fractional": [["Ga", 0.0267, 0.0238, 0.4384], ["Ga", 0.2205, 0.2572, 0.4455], ["Ga", 0.9746, 0.4871, 0.4488], ["Ga", 0.2566, 0.7873, 0.4449], ["Ga", 0.4899, 0.9791, 0.4385], ["Ga", 0.7773, 0.2719, 0.4416], ["Ga", 0.5163, 0.5022, 0.4445], ["Ga", 0.7208, 0.7251, 0.4379], ["P", 0.1099, 0.3797, 0.3993], ["As", 0.3792, 0.1413, 0.4016], ["P", 0.1222, 0.8762, 0.3956], ["As", 0.3661, 0.6232, 0.4049], ["P", 0.6291, 0.3737, 0.3994], ["As", 0.8754, 0.1252, 0.3966], ["P", 0.617, 0.8662, 0.3946], ["As", 0.8715, 0.6188, 0.3974], ["Ga", 0.0044, 0.2516, 0.3522], ["Ga", 0.2532, 0.0087, 0.3549], ["Ga", 0.0013, 0.7465, 0.3532], ["Ga", 0.2407, 0.4996, 0.356], ["Ga", 0.5063, 0.2506, 0.3539], ["Ga", 0.7419, 0.9961, 0.3528], ["Ga", 0.494, 0.741, 0.3532], ["Ga", 0.7447, 0.4989, 0.3526], ["P", 0.125, 0.125, 0.3088], ["As", 0.375, 0.375, 0.3088], ["P", 0.125, 0.625, 0.3088], ["As", 0.375, 0.875, 0.3088], ["P", 0.625, 0.125, 0.3088], ["As", 0.875, 0.375, 0.3088], ["P", 0.625, 0.625, 0.3088], ["As", 0.875, 0.875, 0.3088], ["Ga", 0.0044, 0.0, 0.2647], ["Ga", 0.2456, 0.25, 0.2647], ["Ga", 0.0044, 0.5, 0.2647], ["Ga", 0.2456, 0.75, 0.2647], ["Ga", 0.5044, 0.0, 0.2647], ["Ga", 0.7456, 0.25, 0.2647], ["Ga", 0.5044, 0.5, 0.2647], ["Ga", 0.7456, 0.75, 0.2647], ["P", 0.125, 0.375, 0.2206], ["As", 0.375, 0.125, 0.2206], ["P", 0.125, 0.875, 0.2206], ["As", 0.375, 0.625, 0.2206], ["P", 0.625, 0.375, 0.2206], ["As", 0.875, 0.125, 0.2206], ["P", 0.625, 0.875, 0.2206], ["As", 0.875, 0.625, 0.2206], ["Ga", 0.0044, 0.25, 0.1765], ["Ga", 0.2456, 0.0, 0.1765], ["Ga", 0.0044, 0.75, 0.1765], ["Ga", 0.2456, 0.5, 0.1765], ["Ga", 0.5044, 0.25, 0.1765], ["Ga", 0.7456, 0.0, 0.1765], ["Ga", 0.5044, 0.75, 0.1765], ["Ga", 0.7456, 0.5, 0.1765], ["P", 0.125, 0.125, 0.1324], ["As", 0.375, 0.375, 0.1324], ["P", 0.125, 0.625, 0.1324], ["As", 0.375, 0.875, 0.1324], ["P", 0.625, 0.125, 0.1324], ["As", 0.875, 0.375, 0.1324], ["P", 0.625, 0.625, 0.1324], ["As", 0.875, 0.875, 0.1324], ["Ga", 0.0091, 0.9966, 0.0909], ["Ga", 0.2551, 0.2472, 0.0882], ["Ga", 0.0044, 0.506, 0.0849], ["Ga", 0.251, 0.7435, 0.0855], ["Ga", 0.5091, 0.9978, 0.0857], ["Ga", 0.7463, 0.2513, 0.0903], ["Ga", 0.5063, 0.4976, 0.0852], ["Ga", 0.7502, 0.7461, 0.085], ["P", 0.1367, 0.3747, 0.0463], ["As", 0.3971, 0.1402, 0.0402], ["P", 0.1276, 0.8812, 0.0444], ["As", 0.3808, 0.6151, 0.0362], ["P", 0.6439, 0.3762, 0.0406], ["As", 0.8767, 0.1215, 0.0513], ["P", 0.6333, 0.87, 0.0398], ["As", 0.8829, 0.6385, 0.0329], ["Ga", 0.0034, 0.2491, 0.0111], ["Ga", 0.2708, 0.9941, 0.0065], ["Ga", 0.9934, 0.8029, 0.9907], ["Ga", 0.2492, 0.479, 0.9937], ["Ga", 0.5754, 0.2276, 0.9939], ["Ga", 0.7696, 0.9984, 0.0014], ["Ga", 0.4954, 0.7645, 0.9939], ["Ga", 0.7846, 0.4725, 0.9926], ["O", 0.5106, 0.8372, 0.6176], ["Sc", 0.3067, 0.4952, 0.806], ["Sc", 0.3509, 0.3556, 0.5321], ["O", 0.2255, 0.3541, 0.4915], ["O", 0.5373, 0.0578, 0.5723], ["Sc", 0.3648, 0.1981, 0.9303], ["Sc", 0.7037, 0.8904, 0.8303], ["Sc", 0.2077, 0.9873, 0.7778], ["O", 0.6459, 0.5389, 0.7633], ["O", 0.8756, 0.3715, 0.4742], ["O", 0.8159, 0.7455, 0.8181], ["O", 0.2763, 0.2132, 0.7096], ["O", 0.1233, 0.6803, 0.6947], ["Sc", 0.5795, 0.3439, 0.6234], ["O", 0.2945, 0.3523, 0.9577], ["Sc", 0.4386, 0.22, 0.8181], ["O", 0.3518, 0.0471, 0.6489], ["Sc", 0.0607, 0.8363, 0.6658], ["Sc", 0.6829, 0.3905, 0.8808], ["O", 0.088, 0.0868, 0.7391], ["O", 0.7725, 0.9466, 0.6297], ["O", 0.5859, 0.5356, 0.8678], ["Sc", 0.0134, 0.5708, 0.5566], ["O", 0.3086, 0.7917, 0.8849], ["Sc", 0.0469, 0.1265, 0.5957], ["Sc", 0.7403, 0.9236, 0.6894], ["O", 0.9839, 0.2446, 0.815], ["O", 0.3827, 0.2975, 0.5984], ["O", 0.3402, 0.8772, 0.7758], ["Sc", 0.8761, 0.117, 0.8498], ["O", 0.018, 0.1836, 0.9567], ["O", 0.0115, 0.564, 0.6245], ["Sc", 0.9228, 0.3269, 0.9268], ["O", 0.509, 0.759, 0.9346], ["O", 0.7423, 0.9604, 0.551], ["Sc", 0.4707, 0.6738, 0.878], ["O", 0.5871, 0.2378, 0.8525], ["O", 0.8111, 0.464, 0.8407], ["O", 0.4814, 0.4433, 0.499], ["Sc", 0.2378, 0.0027, 0.5074], ["O", 0.0396, 0.0733, 0.8754], ["Sc", 0.2682, 0.7509, 0.5542], ["Sc", 0.037, 0.5231, 0.7127], ["Sc", 0.1899, 0.6062, 0.6312], ["O", 0.186, 0.5629, 0.9465], ["O", 0.3727, 0.8766, 0.9872], ["O", 0.7209, 0.2931, 0.745], ["O", 0.9017, 0.9369, 0.9722], ["O", 0.5329, 0.2658, 0.9391], ["O", 0.405, 0.7629, 0.706], ["O", 0.5713, 0.0003, 0.7119], ["Sc", 0.2325, 0.4295, 0.9036], ["O", 0.0108, 0.5987, 0.4903], ["O", 0.1948, 0.5833, 0.5661], ["O", 0.8257, 0.0218, 0.7973], ["O", 0.1739, 0.8105, 0.4995], ["O", 0.8025, 0.2346, 0.8927], ["O", 0.1551, 0.1087, 0.4608], ["O", 0.5728, 0.7517, 0.8323], ["Sc", 0.1367, 0.2177, 0.8496], ["O", 0.7363, 0.1823, 0.4899], ["Sc", 0.5278, 0.8768, 0.5545], ["O", 0.8688, 0.4625, 0.565], ["O", 0.582, 0.9931, 0.4876], ["Sc", 0.7155, 0.6251, 0.7124], ["O", 0.077, 0.8611, 0.7823], ["O", 0.3772, 0.6407, 0.6361], ["O", 0.4685, 0.3544, 0.6846], ["O", 0.3898, 0.1803, 0.5198], ["Sc", 0.5657, 0.1558, 0.5202], ["O", 0.4313, 0.7085, 0.5356], ["O", 0.2319, 0.4766, 0.6751], ["O", 0.6721, 0.7905, 0.7292], ["O", 0.2396, 0.0425, 0.9482], ["O", 0.4616, 0.0537, 0.9039], ["Sc", 0.1646, 0.6966, 0.9027], ["Sc", 0.568, 0.6604, 0.6226], ["Sc", 0.358, 0.1052, 0.5849], ["Sc", 0.1431, 0.2572, 0.7546], ["O", 0.7559, 0.6809, 0.637], ["O", 0.309, 0.5905, 0.7535], ["Sc", 0.3991, 0.5698, 0.6937], ["Sc", 0.4731, 0.1432, 0.6913], ["O", 0.8615, 0.5113, 0.6965], ["Sc", 0.7775, 0.9871, 0.4929], ["O", 0.0518, 0.0012, 0.6398], ["O", 0.1504, 0.2207, 0.6348], ["O", 0.1685, 0.3827, 0.8035], ["O", 0.5762, 0.5066, 0.588], ["Sc", 0.5612, 0.3759, 0.7454], ["O", 0.3541, 0.9122, 0.462], ["O", 0.998, 0.564, 0.7737], ["O", 0.0629, 0.3691, 0.8856], ["O", 0.8099, 0.0792, 0.7152], ["O", 0.0629, 0.6304, 0.8555], ["O", 0.3202, 0.5522, 0.8674], ["O", 0.8807, 0.1775, 0.5769], ["Sc", 0.6921, 0.6045, 0.8204], ["O", 0.3444, 0.9275, 0.5549], ["O", 0.9671, 0.9705, 0.4901], ["O", 0.1826, 0.0956, 0.5574], ["Sc", 0.6765, 0.1088, 0.7598], ["Sc", 0.5651, 0.5934, 0.5306], ["O", 0.624, 0.6172, 0.4672], ["Sc", 0.9883, 0.716, 0.8077], ["O", 0.9144, 0.8593, 0.7046], ["Sc", 0.9787, 0.7833, 0.4975], ["O", 0.9215, 0.3781, 0.9884], ["O", 0.6524, 0.7316, 0.5605], ["Sc", 0.382, 0.9058, 0.9242], ["O", 0.5757, 0.5696, 0.68], ["Sc", 0.1805, 0.0796, 0.6778], ["Sc", 0.84, 0.3147, 0.7011], ["O", 0.2034, 0.9049, 0.6998], ["Sc", 0.9402, 0.9859, 0.7483], ["O", 0.597, 0.1702, 0.6464], ["Sc", 0.5161, 0.8654, 0.7531], ["O", 0.5873, 0.9819, 0.7954], ["Sc", 0.289, 0.3213, 0.6559], ["O", 0.7575, 0.3581, 0.6458], ["O", 0.0802, 0.8202, 0.9398], ["O", 0.3031, 0.2684, 0.8764], ["Sc", 0.3574, 0.8443, 0.65], ["O", 0.6522, 0.2649, 0.5649], ["O", 0.7442, 0.0021, 0.8772], ["Sc", 0.7083, 0.0963, 0.6005], ["O", 0.2007, 0.79, 0.6175], ["Sc", 0.7939, 0.8103, 0.5873], ["Sc", 0.8147, 0.3056, 0.5401], ["Sc", 0.6326, 0.1239, 0.9038], ["O", 0.249, 0.1449, 0.8041], ["O", 0.9481, 0.7463, 0.5578], ["Sc", 0.9859, 0.4384, 0.8251], ["O", 0.7673, 0.4458, 0.935], ["O", 0.0194, 0.3394, 0.7187], ["O", 0.8049, 0.8103, 0.4773], ["O", 0.4402, 0.3859, 0.7951], ["Sc", 0.0535, 0.0158, 0.9353], ["Sc", 0.2461, 0.7563, 0.7389], ["O", 0.51, 0.1953, 0.7566], ["O", 0.6724, 0.1029, 0.9713], ["Sc", 0.8368, 0.5166, 0.6283]]}, "structure_after_r2scan": {"lattice_angstrom": [[11.115, 0.0, 0.0], [0.0, 11.115, 0.0], [0.0, 0.0, 31.491]], "sites_fractional": [["Ga", 0.0197, 0.0174, 0.4397], ["Ga", 0.2116, 0.2522, 0.4453], ["Ga", 0.9638, 0.4832, 0.4503], ["Ga", 0.2479, 0.7856, 0.4466], ["Ga", 0.4823, 0.973, 0.4388], ["Ga", 0.77, 0.2654, 0.4425], ["Ga", 0.5086, 0.4953, 0.4456], ["Ga", 0.7102, 0.718, 0.4399], ["P", 0.1048, 0.3794, 0.3998], ["As", 0.3741, 0.1381, 0.4022], ["P", 0.1193, 0.8749, 0.3957], ["As", 0.3619, 0.6221, 0.4059], ["P", 0.6247, 0.371, 0.3996], ["As", 0.8728, 0.1237, 0.3969], ["P", 0.6132, 0.8629, 0.3952], ["As", 0.8653, 0.6178, 0.3984], ["Ga", 0.0024, 0.2498, 0.3526], ["Ga", 0.2492, 0.0056, 0.355], ["Ga", 0.999, 0.7445, 0.3538], ["Ga", 0.2389, 0.4985, 0.3564], ["Ga", 0.5034, 0.2478, 0.3541], ["Ga", 0.74, 0.9944, 0.3536], ["Ga", 0.4915, 0.738, 0.3536], ["Ga", 0.7418, 0.4964, 0.353], ["P", 0.125, 0.125, 0.3088], ["As", 0.375, 0.375, 0.3088], ["P", 0.125, 0.625, 0.3088], ["As", 0.375, 0.875, 0.3088], ["P", 0.625, 0.125, 0.3088], ["As", 0.875, 0.375, 0.3088], ["P", 0.625, 0.625, 0.3088], ["As", 0.875, 0.875, 0.3088], ["Ga", 0.0044, 0.0, 0.2647], ["Ga", 0.2456, 0.25, 0.2647], ["Ga", 0.0044, 0.5, 0.2647], ["Ga", 0.2456, 0.75, 0.2647], ["Ga", 0.5044, 0.0, 0.2647], ["Ga", 0.7456, 0.25, 0.2647], ["Ga", 0.5044, 0.5, 0.2647], ["Ga", 0.7456, 0.75, 0.2647], ["P", 0.125, 0.375, 0.2206], ["As", 0.375, 0.125, 0.2206], ["P", 0.125, 0.875, 0.2206], ["As", 0.375, 0.625, 0.2206], ["P", 0.625, 0.375, 0.2206], ["As", 0.875, 0.125, 0.2206], ["P", 0.625, 0.875, 0.2206], ["As", 0.875, 0.625, 0.2206], ["Ga", 0.0044, 0.25, 0.1765], ["Ga", 0.2456, 0.0, 0.1765], ["Ga", 0.0044, 0.75, 0.1765], ["Ga", 0.2456, 0.5, 0.1765], ["Ga", 0.5044, 0.25, 0.1765], ["Ga", 0.7456, 0.0, 0.1765], ["Ga", 0.5044, 0.75, 0.1765], ["Ga", 0.7456, 0.5, 0.1765], ["P", 0.125, 0.125, 0.1324], ["As", 0.375, 0.375, 0.1324], ["P", 0.125, 0.625, 0.1324], ["As", 0.375, 0.875, 0.1324], ["P", 0.625, 0.125, 0.1324], ["As", 0.875, 0.375, 0.1324], ["P", 0.625, 0.625, 0.1324], ["As", 0.875, 0.875, 0.1324], ["Ga", 0.0076, 0.9976, 0.091], ["Ga", 0.254, 0.2481, 0.0882], ["Ga", 0.0027, 0.5061, 0.0853], ["Ga", 0.2496, 0.7442, 0.0857], ["Ga", 0.5082, 0.9988, 0.0855], ["Ga", 0.7457, 0.2511, 0.0902], ["Ga", 0.5053, 0.4985, 0.0857], ["Ga", 0.7489, 0.7466, 0.0849], ["P", 0.1324, 0.3736, 0.047], ["As", 0.3953, 0.1417, 0.0401], ["P", 0.1243, 0.8803, 0.0449], ["As", 0.3779, 0.6162, 0.0372], ["P", 0.6401, 0.3761, 0.0418], ["As", 0.8751, 0.1212, 0.0508], ["P", 0.6302, 0.8705, 0.0399], ["As", 0.8822, 0.6383, 0.0335], ["Ga", 0.0002, 0.2495, 0.0098], ["Ga", 0.2649, 0.9964, 0.0075], ["Ga", 0.9912, 0.8038, 0.991], ["Ga", 0.2432, 0.4823, 0.9957], ["Ga", 0.5711, 0.2297, 0.994], ["Ga", 0.7655, 0.9993, 0.0013], ["Ga", 0.4883, 0.7672, 0.9944], ["Ga", 0.7803, 0.4721, 0.9946], ["O", 0.4937, 0.8289, 0.6199], ["Sc", 0.2849, 0.5007, 0.8079], ["Sc", 0.3406, 0.3414, 0.5324], ["O", 0.2138, 0.3442, 0.4929], ["O", 0.5253, 0.0479, 0.5723], ["Sc", 0.3589, 0.2018, 0.9322], ["Sc", 0.6933, 0.8862, 0.8314], ["Sc", 0.1851, 0.9867, 0.7958], ["O", 0.6368, 0.5322, 0.7654], ["O", 0.8662, 0.3659, 0.4752], ["O", 0.8019, 0.7394, 0.82], ["O", 0.2613, 0.2121, 0.7113], ["O", 0.104, 0.6774, 0.6954], ["Sc", 0.5649, 0.3298, 0.6239], ["O", 0.2892, 0.3552, 0.9602], ["Sc", 0.4238, 0.229, 0.8175], ["O", 0.3368, 0.0433, 0.6516], ["Sc", 0.0406, 0.8321, 0.6629], ["Sc", 0.6636, 0.3876, 0.8841], ["O", 0.0858, 0.0757, 0.7467], ["O", 0.7577, 0.9345, 0.6317], ["O", 0.5679, 0.5325, 0.8695], ["Sc", 0.9942, 0.563, 0.5586], ["O", 0.296, 0.7984, 0.8837], ["Sc", 0.0363, 0.125, 0.5977], ["Sc", 0.7268, 0.9184, 0.6919], ["O", 0.9671, 0.2454, 0.8196], ["O", 0.3688, 0.2854, 0.5981], ["O", 0.3172, 0.8985, 0.7751], ["Sc", 0.8682, 0.1121, 0.851], ["O", 0.0077, 0.1827, 0.9552], ["O", 0.9923, 0.5571, 0.6267], ["Sc", 0.9079, 0.3281, 0.9273], ["O", 0.4954, 0.7593, 0.935], ["O", 0.7295, 0.9488, 0.5527], ["Sc", 0.4575, 0.6745, 0.8788], ["O", 0.5706, 0.2385, 0.8539], ["O", 0.7956, 0.4623, 0.8447], ["O", 0.4716, 0.4304, 0.4995], ["Sc", 0.2434, 0.0148, 0.5088], ["O", 0.0399, 0.0649, 0.8728], ["Sc", 0.2484, 0.7448, 0.5542], ["Sc", 0.0201, 0.5178, 0.7145], ["Sc", 0.17, 0.6008, 0.6328], ["O", 0.179, 0.5674, 0.949], ["O", 0.366, 0.8787, 0.9885], ["O", 0.7048, 0.2893, 0.7457], ["O", 0.8976, 0.9357, 0.9726], ["O", 0.5289, 0.2706, 0.9393], ["O", 0.3833, 0.7688, 0.7091], ["O", 0.5632, 0.0, 0.7152], ["Sc", 0.2215, 0.4314, 0.9067], ["O", 0.9955, 0.5929, 0.4928], ["O", 0.1751, 0.5771, 0.5683], ["O", 0.8187, 0.0147, 0.7989], ["O", 0.1613, 0.8018, 0.4993], ["O", 0.7903, 0.2311, 0.8935], ["O", 0.1462, 0.105, 0.4621], ["O", 0.5591, 0.7492, 0.8332], ["Sc", 0.1252, 0.2265, 0.8524], ["O", 0.7263, 0.1749, 0.4905], ["Sc", 0.5101, 0.8651, 0.5569], ["O", 0.8504, 0.4537, 0.5673], ["O", 0.5742, 0.985, 0.488], ["Sc", 0.696, 0.6198, 0.7136], ["O", 0.0676, 0.8483, 0.7826], ["O", 0.3546, 0.6429, 0.6402], ["O", 0.4591, 0.3315, 0.6828], ["O", 0.3751, 0.1621, 0.5183], ["Sc", 0.5547, 0.1453, 0.5202], ["O", 0.4137, 0.6977, 0.538], ["O", 0.218, 0.4731, 0.6785], ["O", 0.6516, 0.7856, 0.7304], ["O", 0.2311, 0.0446, 0.9495], ["O", 0.4528, 0.055, 0.9075], ["Sc", 0.1578, 0.6945, 0.902], ["Sc", 0.5442, 0.6503, 0.6261], ["Sc", 0.3492, 0.0959, 0.5888], ["Sc", 0.1351, 0.2524, 0.7567], ["O", 0.7309, 0.6679, 0.6409], ["O", 0.2777, 0.6063, 0.7585], ["Sc", 0.3695, 0.5834, 0.6997], ["Sc", 0.4613, 0.1381, 0.6923], ["O", 0.8448, 0.5033, 0.6984], ["Sc", 0.7667, 0.978, 0.4943], ["O", 0.0316, 0.0036, 0.6427], ["O", 0.1358, 0.2186, 0.6379], ["O", 0.1521, 0.3813, 0.8059], ["O", 0.5533, 0.4974, 0.5911], ["Sc", 0.5468, 0.3763, 0.7434], ["O", 0.348, 0.9078, 0.4639], ["O", 0.9785, 0.5572, 0.7754], ["O", 0.0514, 0.373, 0.8883], ["O", 0.8011, 0.0772, 0.717], ["O", 0.0503, 0.6273, 0.8564], ["O", 0.3019, 0.5576, 0.8697], ["O", 0.8673, 0.1691, 0.5782], ["Sc", 0.6784, 0.599, 0.8224], ["O", 0.3302, 0.9191, 0.5577], ["O", 0.9536, 0.9635, 0.4898], ["O", 0.1755, 0.0922, 0.5607], ["Sc", 0.663, 0.1068, 0.7614], ["Sc", 0.5487, 0.5835, 0.533], ["O", 0.6126, 0.6108, 0.4693], ["Sc", 0.9724, 0.7089, 0.8086], ["O", 0.899, 0.8535, 0.7062], ["Sc", 0.9669, 0.7773, 0.4998], ["O", 0.9176, 0.3798, 0.989], ["O", 0.6334, 0.7197, 0.5633], ["Sc", 0.3695, 0.9074, 0.9252], ["O", 0.545, 0.5602, 0.6867], ["Sc", 0.1658, 0.0752, 0.6813], ["Sc", 0.8272, 0.3062, 0.7031], ["O", 0.1834, 0.8967, 0.694], ["Sc", 0.9305, 0.9808, 0.749], ["O", 0.5837, 0.155, 0.6457], ["Sc", 0.4983, 0.8677, 0.7548], ["O", 0.577, 0.9794, 0.7974], ["Sc", 0.2767, 0.3176, 0.6577], ["O", 0.74, 0.3489, 0.6482], ["O", 0.0773, 0.8211, 0.94], ["O", 0.2919, 0.2742, 0.8793], ["Sc", 0.3349, 0.8385, 0.6508], ["O", 0.6392, 0.2548, 0.5652], ["O", 0.7343, 0.9989, 0.8784], ["Sc", 0.6979, 0.0844, 0.6008], ["O", 0.1772, 0.7836, 0.6168], ["Sc", 0.7749, 0.7991, 0.5891], ["Sc", 0.8019, 0.2967, 0.5411], ["Sc", 0.6241, 0.1224, 0.9043], ["O", 0.2411, 0.1536, 0.8082], ["O", 0.9314, 0.7392, 0.5605], ["Sc", 0.9686, 0.4373, 0.8273], ["O", 0.7541, 0.4419, 0.9377], ["O", 0.0059, 0.3322, 0.722], ["O", 0.7928, 0.801, 0.48], ["O", 0.4179, 0.3937, 0.7917], ["Sc", 0.0485, 0.0145, 0.9349], ["Sc", 0.2142, 0.7719, 0.7408], ["O", 0.4971, 0.1957, 0.7585], ["O", 0.6671, 0.1049, 0.9719], ["Sc", 0.8185, 0.5069, 0.6307]]}, "definitions": "The barrier for holes is the channel's valence edge less the insulator's, and that for electrons is the insulator's conduction edge less the channel's. By our own rule, the glass's valence edge passes over one filled level for every 20 anions, which in oxides usually puts it 0.2 to 0.7 eV under the highest, and with nitrogen can put it further. Its conduction edge passes over up to as many empty levels that are spread over fewer than ten atoms.", "run_times": ["r²SCAN and HSE06 on the channel's crystal in our DFT code (8 atoms): 49 s on 16 vCPUs (AMD EPYC).", "melt, quench and vibrations of the glass with PET-MAD, 6 runs (105 atoms): 959 to 2,937 s each on 4 vCPUs (AMD EPYC, Intel Xeon).", "r²SCAN relaxation of the glass in our DFT code, 6 runs (105 atoms): 75 to 466 s each on 16 vCPUs (AMD EPYC, Intel Xeon).", "levels of the glass in our DFT code, once with HSE06 and twice with dielectric-dependent PBE0, 6 runs (105 atoms): 253 to 497 s each on 16 vCPUs (AMD EPYC).", "melt and quench of the insulator on the channel with PET-MAD, 10 runs (230 atoms): 582 to 1,174 s each on 16 vCPUs (AMD EPYC, Intel Xeon).", "r²SCAN relaxation of the stack in our DFT code, 10 runs (230 atoms): 200 to 709 s each on 16 vCPUs (AMD EPYC, Intel Xeon)."]}